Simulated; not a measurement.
{"formula": "Ba3Mg2Ag2Au4", "space_group": "P-3m1", "property": "orbital make-up of the electronic states", "method": {"name": "r²SCAN, with Löwdin's projections of the states", "program": "our DFT code", "known_error": "In our tests on 61 crystals, our DFT code and VASP agreed within 0.05 eV on a centre and 1 point on a share nine times in ten, but another choice of orbitals often changes a share by 10 to 60% of itself, and typically moves a centre by 0.1 eV, or by 0.3 for an early metal's d and 0.7 for a metal's p."}, "notes": ["Our DFT code projects the states on free atoms' orbitals, made orthogonal by Löwdin's method, and our own script averages over energy, so counts and shares are approximate.", "A shell's centre is the mean energy of the middle 80% of its filled states, over all its element's atoms, and its marks are the means around their 10% and 90% points. Its count includes its share of the bonds, so a formally empty shell has one too.", "Energies are from the Fermi level, and states are counted down to −12 eV, or −17 for Ba 5p. A shell may have gaps between its marks, so its centre is a mean and needn't be a level. Weight in a distant band can pull a mark far out, and the centre too.", "Densities of states are of both spins, and are converged to about 5%, except beside narrow peaks and in dips. Those at the Fermi level are averaged over about 0.1 eV, so beside a steep edge they take in its tail.", "The empty d shell of Ba is projected on for the shares, and not for the counts.", "The d shell of Ba is wide enough to take in part of the neighbours' states, so its weight at the Fermi level can be too high.", "These states are calculated without spin–orbit coupling, which would split Au 5d and Ba 5p."], "caution": "Some of these results are doubtful; see the notes after them.", "structure": {"cell": {"a": 4.759, "c": 16.134}, "sites": [["Ba", "1a", 0, 0, 0], ["Ba", "2c", 0, 0, 0.2713], ["Mg", "2d", "1/3", "2/3", 0.4393], ["Ag", "2d", "1/3", "2/3", 0.8643], ["Au", "2d", "1/3", "2/3", 0.134], ["Au", "2d", "1/3", "2/3", 0.605]], "relaxed_in": "r²SCAN", "starting_structure": "a calculated one from the Alexandria database"}, "values": {"filled_shells": {"Ba 5p": {"electrons_per_atom": 6.0, "centre_eV": -14.06, "lower_mark_eV": -14.2, "upper_mark_eV": -13.9}, "Ag 4d": {"electrons_per_atom": 9.9, "centre_eV": -4.95, "lower_mark_eV": -5.8, "upper_mark_eV": -3.7}, "Au 5d": {"electrons_per_atom": 9.9, "centre_eV": -4.67, "lower_mark_eV": -5.5, "upper_mark_eV": -3.8}}, "states_at_the_fermi_level_per_eV_per_atom": 0.32, "mean_states_per_eV_per_atom_in_ranges_from_the_fermi_level": {"−1.5 to 0 eV": 0.34, "−0.3 to 0 eV": 0.28, "0 to 0.3 eV": 0.41, "0 to 1.5 eV": 0.69}, "shares_at_the_fermi_level_percent": {"Ba 5d": 35, "Au 5d": 3, "Ag 4d": 1, "the rest": 61}, "states_at_the_fermi_level_per_eV_per_atom_of_its_element": {"Ba 5d": 0.41, "Ag 4d": 0.022, "Au 5d": 0.028}}, "ground_state": {"method": "r²SCAN", "program": "our DFT code", "energy_above_hull_meV_per_atom": 56, "magnetic_order": "none"}, "notes_on_the_results": {"notes": ["Within 1.5 eV of the Fermi level the density of states, per eV and atom and averaged over about 0.1 eV, is highest (1.10) at +1.40 eV. Within 1.5 eV of the Fermi level it is lowest (0.25) at −0.30 eV.", "The rest of the states lies in shells that aren't named, such as most elements' outer s, or in no orbital, as between the atoms. At the Fermi level it is so large that the named shells are a poor description. Most metals' empty p shells aren't projected on, so their neighbours' counts and shares take in part of that weight."]}, "run_times": {"this_property": ["Our DFT code, r²SCAN single point with density of states, 2 runs (11 atoms, 243 k-points, 1,024-point k-mesh for the density of states): 22 to 23 s each on 16 vCPUs (AMD EPYC).", "Of these, the runs added for the analysis of the shells (methods run: r²SCAN) used 5.9 vCPU-minutes.", "Of these, the runs added for the analysis of the Fermi level (methods run: r²SCAN) used 6.1 vCPU-minutes.", "A calculation may also rest on runs that weren't added for it."]}}